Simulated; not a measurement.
{"formula": "AgCd2GaS4", "space_group": "Pmn2_1", "property": "relaxed structure and ground state", "method": {"name": "BLYP", "program": "dft", "in_general": "The crystal is relaxed with density functional theory in a plane-wave PAW code, using BLYP, a GGA functional, with spin. DFT starts from a learned potential's guess (PET-MAD or PET-OMat) where that lies near the starting structure, and from the starting structure too where the guess goes far. A few collinear magnetic orders are tried wherever a moment survives, and the relaxation keeps the starting symmetry unless such an order lowers it. All this is at 0 K, for perfectly ordered crystals, without zero-point energy, spin–orbit coupling, a Hubbard U or long-range dispersion forces."}, "values": {"volume_Å3_per_atom": 25.59, "density_g_per_cm3": 4.3, "formation_energy_eV_per_atom": -0.631, "band_gap_eV": 0.82, "least_direct_gap_eV": 0.82, "magnetic_order": "none"}, "structure": {"cell": {"a": 8.406, "b": 7.138, "c": 6.823}, "sites": [["Ag", "2a", 0, 0.158, 0], ["Cd", "4b", 0.2478, 0.3255, 0.4985], ["Ga", "2a", 0, 0.8227, 0.5013], ["S", "2a", 0, 0.1342, 0.6136], ["S", "2a", 0, 0.8195, 0.157], ["S", "4b", 0.2319, 0.6751, 0.6152]], "relaxed_in": "BLYP", "starting_structure": "a measured one from the Crystallography Open Database", "before_relaxation": {"space_group": "Pmn2_1", "cell": {"a": 8.139, "b": 6.939, "c": 6.601}, "sites": [["Ag", "2a", 0, 0.161, 0], ["Cd", "4b", 0.2477, 0.3264, 0.4972], ["Ga", "2a", 0, 0.8257, 0.5002], ["S", "2a", 0, 0.1394, 0.6132], ["S", "2a", 0, 0.8222, 0.1461], ["S", "4b", 0.2357, 0.6725, 0.6132]]}}, "measured": ["Measured at an unlisted temperature: a = 8.139 Å, b = 6.939 Å and c = 6.601 Å (Pervukhina et al., Acta Crystallographica E, 2005; COD 2205826). The relaxed volume is 9.8% larger. In the measured cell, the relaxed fractional coordinates put every atom within 0.06 Å of its measured place."], "notes_on_the_results": {"notes": ["Relaxed AgCd₂GaS₄: space group Pmn2_1, 16 atoms in the primitive cell, 25.59 Å³ per atom, 4.30 g/cm³", "Neighbours: Ag has 4 S (2 at 2.64 and 2 at 2.67 Å) [AgS₄ tetrahedron, angles 107 to 115°]. Cd has 4 S (1 at 2.60, 1 at 2.61 and 2 at 2.62 Å) [CdS₄ tetrahedron]. Ga has 4 S at 2.35 Å [GaS₄ tetrahedron]. S1 has 1 Ga at 2.35 Å, 2 Cd at 2.61 Å and 1 Ag at 2.64 Å. S2 has 1 Ga at 2.35 Å, 2 Cd at 2.60 Å and 1 Ag at 2.64 Å. S3 has 1 Ga at 2.35 Å, 2 Cd at 2.62 Å and 1 Ag at 2.67 Å.", "Formation energy: −0.631 eV per atom, from fcc Ag (space group Fm-3m), hcp Cd (space group P6_3/mmc), α-Ga (space group Cmce) and orthorhombic S₈ (space group Fddd).", "Magnetism: no moments survive from a start with parallel spins.", "Band gap (BLYP): 0.82 eV, direct, at Γ."]}, "run_times": {"this_calculation": ["BLYP single point, 3 runs (16 atoms): from 34 s (96 k-points) to 44 s (128 k-points) on 4 vCPUs (Intel Xeon), summing to 1.9 min.", "BLYP relaxation, 2 runs (16 atoms): 32 s (48 k-points, 2 steps) and 34 s (36 k-points, 5 steps) on 4 vCPUs (Intel Xeon).", "BLYP single point with band energies (16 atoms, 72 k-points, bands at 93 k-points): 20 s on 16 vCPUs (AMD EPYC).", "BLYP single point with band energies, 2 runs (16 atoms, 72 k-points): 18 s (bands at 7 k-points) and 25 s (bands at 4 k-points) on 4 vCPUs (AMD EPYC).", "Together these used 20 vCPU-minutes."]}}